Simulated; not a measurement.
{"formula": "Ba2BiCu2S5", "space_group": "C2/m", "property": "relaxed structure and formation energy", "method": {"name": "r²SCAN", "program": "dft", "known_error": "On compounds other than oxides and halides in our tests, it missed measured formation enthalpies by 0.06 eV per atom and volumes by 1.6% on average. Its competing phases and elements may have used any of our builds. Put on one zero, their energies agreed within 0.13 meV per atom in nine of ten, but about one magnetic run in fifty ended in another state."}, "notes": ["A learned potential took the relaxation's first steps, and DFT finished it. No distortion of lower symmetry was looked for, except any that an order of spins or orbitals brings, so the crystal may be unstable against one.", "The values with spin–orbit coupling rest on a further run, with no atom moved. All the others leave it out. In our tests on four compounds of Pb, formation energies lay 0.12 eV per atom below measured enthalpies on average without the coupling, and 0.03 below with it.", "The hull is built from a list of measured and predicted phases of these elements, in the same method. Most of those were relaxed by a learned potential and then loosely by DFT, which in a few left the potential's cell as it was.", "In our tests the cohesive energies of 22 transition metals missed by 0.4 eV per atom on average, and a compound carries its elements' errors in proportion.", "Without spin–orbit coupling, which lowers free atoms of Tl, Pb, Bi and Po, the cohesive energy is too high.", "The states at the Fermi level are averaged over about 0.1 eV.", "A label such as S1 counts that element's sites, in the structure's order.", "The formation energy is relative to bcc Ba, rhombohedral Bi, fcc Cu and orthorhombic S₈.", "Our list of phases has no other structure of this formula, so none was compared."], "values": {"formation_energy_eV_per_atom": -1.2, "energy_above_hull_meV_per_atom": 5, "cohesive_energy_eV_per_atom": 4.09, "band_gap_eV": 0.0, "states_at_fermi_level_per_eV_per_atom": 0.45, "unenhanced_sommerfeld_coefficient_mJ_per_K2_per_mol_of_atoms": 1.06, "density_g_per_cm3": 5.41, "volume_Å3_per_atom": 23.67, "magnetic_order": "none", "formation_energy_with_spin_orbit_eV_per_atom": -1.163, "band_gap_with_spin_orbit_eV": 0.0, "states_at_fermi_level_with_spin_orbit_per_eV_per_atom": 0.45, "dimensions_of_bonding": 3, "is_polar": false, "nearest_neighbours_Å": {"Cu–S": 2.26, "Bi–S": 2.82, "Ba–S": 3.14}, "neighbours": {"Ba": "8 S at 3.14 to 3.50 Å", "Bi": "6 S at 2.82 Å [BiS₆ octahedron]", "Cu": "4 S (1 at 2.26, 2 at 2.31 and 1 at 2.52 Å) [CuS₄ tetrahedron, uneven bonds, angles 100 to 124°]", "S1": "2 Cu at 2.26 Å (180° apart) and 4 Ba at 3.14 Å", "S2": "2 Cu at 2.31 Å (124° apart), 1 Bi at 2.82 Å and 3 Ba (2 at 3.26 and 1 at 3.50 Å)", "S3": "1 Cu at 2.52 Å, 2 Bi at 2.82 Å and 3 Ba (2 at 3.27 and 1 at 3.36 Å)"}, "shortest_distances_of_other_pairs_Å": {"Bi–Cu": 3.39, "Ba–Cu": 3.62}, "lowest_mixture_of_other_formulas": [{"formula": "BaBi2S4", "space_group": "P-6", "share_of_atoms": 0.35, "formation_energy_eV_per_atom": -1.057, "structure_is_from": "the Materials Project"}, {"formula": "BaCu3S3", "space_group": "Pm-3n", "share_of_atoms": 0.35, "formation_energy_eV_per_atom": -0.911, "structure_is_from": "Alexandria"}, {"formula": "BaCuS2", "space_group": "P4/nmm", "share_of_atoms": 0.2, "formation_energy_eV_per_atom": -1.364, "structure_is_from": "the Materials Project"}, {"formula": "BaS", "space_group": "Fm-3m", "share_of_atoms": 0.1, "formation_energy_eV_per_atom": -2.428, "structure_is_from": "the Materials Project"}], "energy_above_that_mixture_meV_per_atom": 5}, "structure": {"cell": {"a": 13.602, "b": 4.081, "c": 9.437, "beta": 115.33}, "sites": [["Ba", "4i", 0.1786, 0, 0.7097], ["Bi", "2a", 0, 0, 0], ["Cu", "4i", 0.4374, 0, 0.6869], ["S", "2d", 0, 0.5, 0.5], ["S", "4i", 0.1448, 0, 0.3208], ["S", "4i", 0.3848, 0, 0.0711]], "relaxed_in": "r²SCAN", "before_relaxation": {"source": "a guess, made by putting other elements into another crystal's structure, and relaxing or resizing it with learned potentials", "space_group": "C2/m", "cell": {"a": 13.604, "b": 4.092, "c": 9.501, "beta": 116.09}, "sites": [["Ba", "4i", 0.1804, 0, 0.7054], ["Bi", "2a", 0, 0, 0], ["Cu", "4i", 0.4447, 0, 0.6929], ["S", "2d", 0, 0.5, 0.5], ["S", "4i", 0.1455, 0, 0.3208], ["S", "4i", 0.3861, 0, 0.0728]]}}, "notes_on_the_results": {"notes": ["Through its 8 S, Ba shares faces with 2 Ba, edges with 5 Ba, 3 Bi and 5 Cu, and corners with 2 Ba, 3 Bi and 3 Cu. Through its 6 S, Bi shares edges with 6 Ba, 2 Bi and 4 Cu, and corners with 6 Ba. Through its 4 S, Cu shares edges with 5 Ba and 2 Bi, and corners with 3 Ba and 3 Cu (Cu–S–Cu 124 to 180°).", "The relaxed crystal is itself among the listed phases, one built by analogy with a form of Ba₂Cu₂US₅.", "No lower state came from starting with parallel or opposed spins. The first, coarse run had moments, which died in the relaxation."]}, "run_times": {"relaxation_and_ground_state": ["The learned potential PET-MAD, first guess at the structure, which DFT may not use (10 atoms): 11 s on 4 vCPUs (AMD EPYC).", "r²SCAN single point, 4 runs (10 atoms): from 15 s (48 k-points, spin-polarised) to 18 s (144 k-points, light settings) on 4 vCPUs (AMD EPYC), summing to 64 s.", "r²SCAN single point, 9 runs: from 8 s (10 atoms, 144 k-points, spin-polarised, light settings) to 22 s (20 atoms, 72 k-points, spin-polarised, light settings) on 16 vCPUs (AMD EPYC), summing to 2.1 min.", "r²SCAN relaxation, 2 runs (10 atoms, 189 k-points, spin-polarised, 7 steps): 29 to 30 s each on 16 vCPUs (AMD EPYC).", "r²SCAN single point with band energies (10 atoms, 200 k-points, bands at 277 k-points): 14 s on 16 vCPUs (AMD EPYC).", "r²SCAN single point with density of states (10 atoms, 108 k-points, 864-point k-mesh for the density of states): 13 s on 16 vCPUs (AMD EPYC).", "r²SCAN+SOC single point with density of states (10 atoms, 108 k-points, 864-point k-mesh for the density of states): 35 s on 16 vCPUs (AMD EPYC).", "Together these used 70 vCPU-minutes."]}}